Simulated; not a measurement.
{"formula": "KSe3", "space_group": "C2", "property": "Pockels effect", "method": {"name": "r²SCAN perturbation theory for χ⁽²⁾, the Raman tensors and the Born charges, and r²SCAN+rVV10 finite displacements for the vibrations at Γ, in a clamped cell at 0 K and at low optical frequency", "program": "The DFT code, with our own scripts for combining those by Veithen, Gonze and Ghosez's formula", "known_error": "The error of these figures isn't known, since our tests against measurement counted no such run."}, "caution": "The crystal's structure or ground state is in some doubt; see the notes after the results.", "values": {"largest_r_pm_per_V": null, "largest_n3r_pm_per_V": null, "largest_n3r_over_the_permittivity_along_the_field_pm_per_V": null}, "structure": {"cell": {"a": 11.207, "b": 5.376, "c": 8.107, "beta": 95.52}, "sites": [["K", "4c", 0.0728, 0, 0.2547], ["Se", "4c", 0.1349, 0.5089, 0.7045], ["Se", "4c", 0.1113, 0.4958, -0.0078], ["Se", "4c", 0.1966, 0.91, 0.6355]], "relaxed_in": "r²SCAN+rVV10", "starting_structure": "a calculated one from the Materials Project"}, "ground_state": {"method": "r²SCAN+rVV10", "program": "dft", "energy_above_hull_meV_per_atom": 67, "magnetic_order": "none"}, "notes_on_the_results": {"notes": ["This run failed a check, so its figures are only in these notes, as calculated, and aren't given as values. In r²SCAN+rVV10 the least direct gap is only 0.70 eV, just under our limit of 0.7 eV, below which a response of third order depends strongly on the gap, and may not be converged. The polar vibrations' springs are so weak, above all that of the one at 17 cm⁻¹, that an error of 0.06 eV/Å² in the force constants could change the result by more than a quarter. That vibration's kinetic energy is 92% Se.", "The electrons' response keeps r²SCAN's own gap, which is about 0.9 eV on its k-mesh, though a mesh can miss the band edges. The cell is clamped, as above its acoustic resonances, so the part that a piezoelectric strain adds is left out.", "r in pm/V, with its electrons' and its ions' parts in brackets, and x along a, y along b and z normal to both: r₂₂ = +21.4 (+9.13, +12.3), r₄₃ = +21.0 (+3.63, +17.4), r₅₂ = +17.9 (+7.44, +10.5), r₆₃ = +16.1 (+6.43, +9.71), r₁₂ = +15.9 (+6.60, +9.34), r₄₁ = +10.2 (+5.47, +4.78), and the other independent entries are smaller.", "The largest coefficient for any polarisation of the light and direction of the field is 37.8 pm/V, for light polarised at θ = 59° from z and φ = 51° from x, and a field at θ = 46° from z and φ = 66° from x. The clamped permittivity along that field is 12.7.", "Of that coefficient, taken as positive, the electrons give +14.5 pm/V and the ions +23.3. The ions' largest parts come from the vibrations at 17 cm⁻¹ (+13.2 pm/V, with its kinetic energy 92% on Se) and 52 cm⁻¹ (+2.86 pm/V, with 88% on Se and 12% on K). With the force constants stiffer by an assumed error of 0.06 eV/Å², the largest r would be about 31.0 pm/V. With them as much softer, it could change far more.", "The electrons' refractive index n at low frequency is 2.233 for light polarised at θ = 52° from z and φ = 0° from x; 2.644 along b; 3.246 at θ = 38° from z and φ = 180° from x (x lies along a, and z is normal to a and b). A field E changes the refractive index n by −n³rE/2.", "The product n³r reaches 557 pm/V, for light polarised at θ = 59° from z and φ = 69° from x, and a field at θ = 44° from z and φ = 62° from x. There n is 2.513 and r is 35.1 pm/V, of which the electrons give +12.7 pm/V and the ions +22.3. The ions' largest part comes from the vibration at 17 cm⁻¹ (+14.5 pm/V, with its kinetic energy 92% on Se). With the force constants stiffer by an assumed error of 0.06 eV/Å², the r in the largest n³r would be about 28.0 pm/V. With them as much softer, it could change far more.", "The ratio of n³r to the clamped permittivity along the field reaches 50.6 pm/V, for light polarised at θ = 56° from z and φ = 73° from x, and a field at θ = 58° from z and φ = 30° from x. There n is 2.534, the clamped permittivity is 9.72, and r is 30.2 pm/V, of which the electrons give +11.8 pm/V and the ions +18.4. The ions' largest part comes from the vibration at 17 cm⁻¹ (+12.8 pm/V, with its kinetic energy 92% on Se). With the force constants stiffer by an assumed error of 0.06 eV/Å², the r in the largest n³r over the permittivity would be about 24.2 pm/V. With them as much softer, it could change far more.", "The remaining notes are on the crystal's structure and ground state.", "The crystal's relaxation moved far from the starting structure.", "Another structure of this formula, one built by analogy with a form of KS₃, in space group P2_1/c, lies 55 meV per atom below the crystal.", "At its size, the gap in r²SCAN+rVV10 is typically 20 to 40% too narrow, by our tests, and can be under half the real one."]}, "run_times": {"this_property": ["r²SCAN DFPT Raman tensors and χ⁽²⁾ with their ground state (8 atoms, 75 k-points, 486-point k-mesh for the density and further k-points of its own for the field's response): 4.7 min on 16 vCPUs (AMD EPYC).", "r²SCAN+rVV10 finite-difference Γ-point phonons with their ground state, 2 runs (8 atoms): 1.7 min (180 k-points) and 8.0 min (726 k-points) on 16 vCPUs (AMD EPYC).", "r²SCAN DFPT permittivity and Born charges with their ground state (8 atoms, 180 k-points, further k-points of its own for the field's response): 63 s on 16 vCPUs (AMD EPYC).", "Together these used 4.1 vCPU-hours."]}}